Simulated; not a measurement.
{"formula": "Y6TeO12", "space_group": "R-3", "property": "point defect", "of": {"defect": "F on O's site", "site": ["O", "18f", 0.0318, 0.2241, 0.4011]}, "method": {"name": "r²SCAN supercell at one k-point, searched from several starting structures in PBEsol, corrected for its size, and set against HSE06's band edges", "program": "VASP 6.6.1, with our DFT code for the band edges and the permittivity, and pydefect 0.10.1 for the correction", "known_error": "Twenty donors' levels were 0.15 eV from measured ones on average, but the seven deeper than 0.1 eV were 0.4 off and the worst 1.4; formation energies were 0.5 eV off for Schottky and Frenkel pairs, nearly all in halides, and a like calculation of neutral oxygen vacancies was 0.8 eV off."}, "notes": ["Charges from +1 to −1 were calculated, in a supercell of 76 atoms whose images lie 9.8 Å apart. There, at one mean-value k-point, away from Γ, VASP relaxed twelve defect structures with PBEsol, and then, with r²SCAN, the best at each charge that the defect held. A relaxation stops, often at its first step in the second functional, once it is predicted to gain under 4 meV more in the first or 8 meV in the second, and that gain is counted. One that runs out of steps may have up to 50 meV left. The size correction (after Kumagai and Oba) uses a static permittivity of 13.5 to 14.3 by axis. Of two sites it is on the one that is lowest at a charge of +1, by 0.69 eV in PBEsol. Its other charges were started only there, and on another site its levels may differ.", "The remaining notes are on the crystal's structure and ground state.", "The gap in r²SCAN is typically 20 to 30% too narrow, by our tests."], "caution": "Some of these results are doubtful; see the notes after them.", "values": {"host_band_gap_eV": 4.75, "stable_charges": null, "transition_levels": [{"charges": "+1/0", "above_valence_band_eV": null, "below_conduction_band_eV": null}], "formation_energy_with_fermi_level_at_valence_band_top_eV": {"+1": -2.27, "0": null}, "formation_energy_with_fermi_level_in_mid_gap_eV": 0.11, "growth_for_these_energies": {"favours_the_defect": "most", "chemical_potentials_from_elements_at_0_K_eV": {"F": -3.64, "O": -1.78}, "in_equilibrium_with": ["elemental Te", "solid YOF from the Materials Project"]}}, "structure": {"cell": {"a": 9.784, "c": 9.333}, "sites": [["Y", "18f", 0.0415, 0.2532, 0.6441], ["Te", "3a", 0, 0, 0], ["O", "18f", 0.0318, 0.2241, 0.4011], ["O", "18f", 0.0408, 0.185, 0.8888]], "relaxed_in": "r²SCAN", "starting_structure": "a calculated one from the Materials Project"}, "ground_state": {"method": "r²SCAN", "program": "our DFT code", "energy_above_hull_meV_per_atom": 0, "magnetic_order": "none"}, "notes_on_the_results": {"notes": ["Aligned by the mean electrostatic potential, HSE06's valence-band top lies 0.77 eV below r²SCAN's, and its conduction-band bottom 0.33 eV above r²SCAN's, whose gap is 3.64 eV with the supercell's settings. These values leave out spin–orbit coupling, which hardly changes the ground state's gap. Unless it is said below, a deep level stays put while those edges move, so its depth changes by that edge's shift.", "The level (+1/0) isn't settled: at a charge of 0, the search for a trapped electron found only one that has at most a quarter of its orbital on any one atom, and whose depth this method can't give. Such a carrier can still be a small polaron that one atom shares with its neighbours. By r²SCAN or r²SCAN+rVV10, with the self-interaction taken out, most that we examined had over two thirds of their orbital on seven atoms.", "At a charge of +1, it has 4 Y at 2.27 to 2.46 Å and 3 O at 2.67 to 2.71 Å, where O had 4 Y at 2.19 to 2.28 Å and 3 O at 2.74 to 2.76 Å. At a charge of −1, it has 4 Y at 2.29 to 2.39 Å and 4 O at 2.65 to 2.70 Å, where O had 4 Y at 2.19 to 2.28 Å and 3 O at 2.74 to 2.76 Å.", "These further numbers aren't settled. A state at a charge of 0 isn't counted, since a carrier might trap itself more deeply. If it is counted, then by r²SCAN's own states, at +1, 0 and −1, the metastable (+1/0) lies 0.93 eV below the conduction-band bottom. At a charge of 0 the search for a trapped electron found one that is bound by 1.47 eV, but only 25% of it lies on its leading atom. The distortion that traps the electron costs 1.48 eV, so that its light would peak at 1.80 eV.", "At a charge of −1, but for the move of the conduction-band bottom to HSE06's, electrons are bound hardly more deeply than in the perfect crystal, if at all, and may lie on the host. So that charge isn't counted. Whether a charge more negative than 0 is stable isn't known, since that turns on an energy that this method can't give.", "These numbers aren't settled, and are only for information. The charges that came out stable are +1 and −1. With the Fermi level at the valence-band top, the formation energy came out at 2.42 eV or less at a charge of 0 and 4.63 eV at −1. A bound isn't a run's energy, but that of the next charge with a weakly bound carrier added. Counted from the valence-band top, the runs put the level (+1/−1) at 3.45 eV.", "F₂ and O₂ are taken as no richer than at 1000 K and 1 bar, and all else is at 0 K. With the Fermi level less than 2.27 eV above the valence-band top its energy is below zero, so it would form until it had pushed the Fermi level back.", "Only the nearest neighbours are listed, so longer bonds may be left out. HSE06 often makes so wide a gap too narrow, by a few tenths of an eV or, in the widest, by over 2 eV, so levels may lie further from one edge or both than is given, and one just inside the true gap may be missed. The edges' error also passes into the formation energies of charged states, and of those with a shallow or localised carrier."]}, "run_times": {"this_property": ["Our DFT code, r²SCAN single point (19 atoms, 54 k-points): 10 s on 4 vCPUs (AMD EPYC).", "Our DFT code, HSE06 single point with band energies (19 atoms, 3×3×3 k-mesh, bands at 1 k-point): 40 s on 16 vCPUs (AMD EPYC).", "Our DFT code, r²SCAN single point with band energies (19 atoms, 100 k-points, bands at 4 k-points): 16 s on 4 vCPUs (AMD EPYC).", "Our DFT code, r²SCAN DFPT Γ-point phonons, permittivity and Born charges with their ground state (19 atoms, 54 k-points, further k-points of its own for the field's response): 41 s on 16 vCPUs (AMD EPYC).", "pydefect, finite-size charge corrections, 16 runs: 2 to 4 s each on 4 vCPUs (AMD EPYC), summing to 45 s.", "Its runs, timed or not, include those on the perfect crystal, and any on an element, but not those behind its hull of competing phases."]}}